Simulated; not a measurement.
{"formula": "Y2Zr4Ga3C3", "space_group": "C2/c", "property": "orbital make-up of the electronic states", "method": {"name": "r²SCAN, with Löwdin's projections of the states", "program": "our DFT code", "known_error": "In our tests on 61 crystals, our DFT code and VASP agreed within 0.05 eV on a centre and 1 point on a share nine times in ten, but another choice of orbitals often changes a share by 10 to 60% of itself, and typically moves a centre by 0.1 eV, or by 0.3 for an early metal's d and 0.7 for a metal's p."}, "notes": ["Our DFT code projects the states on free atoms' orbitals, made orthogonal by Löwdin's method, and our own script averages over energy, so counts and shares are approximate.", "A shell's centre is the mean energy of the middle 80% of its filled states, over all its element's atoms, and its marks are the means around their 10% and 90% points. Its count includes its share of the bonds, so a formally empty shell has one too.", "Energies are from the Fermi level, and states are counted down to −17 eV. A shell may have gaps between its marks, so its centre is a mean and needn't be a level. Weight in a distant band can pull a mark far out, and the centre too.", "Densities of states are of both spins, and are converged to about 5%, except beside narrow peaks and in dips. Those at the Fermi level are averaged over about 0.1 eV, so beside a steep edge they take in its tail.", "The rest of the states lies in shells that aren't named, such as most elements' outer s, or in no orbital, as between the atoms. Most metals' empty p shells aren't projected on, so their neighbours' counts and shares take in part of that weight.", "The d shell of Y is wide enough to take in part of the neighbours' states, so its weight in the filled states and at the Fermi level can be too high."], "structure": {"cell": {"a": 10.134, "b": 5.857, "c": 14.809, "beta": 103.54}, "sites": [["Y", "8f", 0.0445, 0.0824, 0.89], ["Zr", "8f", 0.1113, 0.4108, 0.084], ["Zr", "8f", 0.2245, 0.4185, 0.416], ["Ga", "4e", 0, 0.445, 0.25], ["Ga", "8f", 0.2345, 0.1495, 0.2507], ["C", "4c", 0.25, 0.25, 0], ["C", "8f", 0.086, 0.258, 0.5001]], "relaxed_in": "r²SCAN", "starting_structure": "a calculated one from the Open Quantum Materials Database"}, "values": {"filled_shells": {"Y 4d": {"electrons_per_atom": 1.9, "centre_eV": null, "lower_mark_eV": null, "upper_mark_eV": -0.5}, "Zr 4d": {"electrons_per_atom": 2.9, "centre_eV": null, "lower_mark_eV": null, "upper_mark_eV": -0.7}, "Ga 4s": {"electrons_per_atom": 1.2, "centre_eV": -6.15, "lower_mark_eV": -8.3, "upper_mark_eV": -3.0}, "Ga 4p": {"electrons_per_atom": 2.3, "centre_eV": -2.22, "lower_mark_eV": null, "upper_mark_eV": -0.7}, "C 2p": {"electrons_per_atom": 3.3, "centre_eV": -2.79, "lower_mark_eV": -3.9, "upper_mark_eV": -1.7}}, "states_at_the_fermi_level_per_eV_per_atom": 0.32, "mean_states_per_eV_per_atom_in_ranges_from_the_fermi_level": {"−1.5 to 0 eV": 0.56, "−0.3 to 0 eV": 0.26, "0 to 0.3 eV": 0.33, "0 to 1.5 eV": 0.38}, "shares_at_the_fermi_level_percent": {"Zr 4d": 49, "Y 4d": 22, "Ga 4p": 16, "C 2p": 7, "Ga 4s": 1, "the rest": 5}, "states_at_the_fermi_level_per_eV_per_atom_of_its_element": {"Y 4d": 0.44, "Zr 4d": 0.48, "Ga 4s": 0.016, "Ga 4p": 0.2, "C 2p": 0.085}}, "ground_state": {"method": "r²SCAN", "program": "our DFT code", "energy_above_hull_meV_per_atom": 81, "magnetic_order": "none"}, "notes_on_the_results": {"notes": ["Part of Y 4d lies far down, among the s bands, which pull its lower mark down to −7.8 eV, and can pull its centre too, which comes out at −2.39 eV, so neither is given as a value.", "Part of Zr 4d lies far down, among the s bands, which pull its lower mark down to −7.3 eV, and can pull its centre too, which comes out at −2.50 eV, so neither is given as a value.", "Part of Ga 4p lies far down, among the s bands, which pull its lower mark down to −6.4 eV, so that isn't given as a value.", "Within 1.5 eV of the Fermi level the density of states, per eV and atom and averaged over about 0.1 eV, is highest (0.82) at −1.20 eV. It stays above half of that from −1.58 to −0.58 eV, which reaches beyond those 1.5 eV. Within 1.5 eV of the Fermi level it is lowest (0.23) at −0.20 eV."]}, "run_times": {"this_property": ["Our DFT code, r²SCAN single point with density of states (24 atoms, 7×7×7 k-mesh, 13×13×13 k-mesh for the density of states): 8.5 min on 16 vCPUs (Intel Xeon)."]}}